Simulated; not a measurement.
{"formula": "LaMnIrSi2", "space_group": "I-4m2", "property": "Bader charges", "method": {"name": "r²SCAN, with Bader's analysis of the density", "program": "our DFT code", "known_error": "In our tests on over 100 crystals, our DFT code's and VASP's mean charges of an element differed by 0.01 e in the median, and by about 0.3 e at most, in perchlorates, where our DFT code's match a calculation with all the electrons."}, "notes": ["A Bader charge is not an oxidation state: in a salt it's usually smaller, and in an alloy it also counts how the atoms share the space.", "Our own script averages the atoms' charges, and gives any maximum of the density on a bond between two like atoms of a non-metal or metalloid to those atoms.", "Electrons between the atoms, as in an electride, count as an atom's unless the density has a maximum there.", "The values leave out spin–orbit coupling.", "The remaining notes are on the crystal's structure and ground state.", "r²SCAN can give a metal moments that are too large, or that the real one lacks, and can choose the wrong order."], "values": {"mean_charges_e": {"La": 1.51, "Mn": 0.54, "Ir": -1.61, "Si": -0.22}, "mean_basin_volumes_Å3": {"La": 20.2, "Mn": 12.3, "Ir": 23.2, "Si": 16.4}}, "structure": {"cell": {"a": 4.09, "c": 10.578}, "sites": [["La", "2a", 0, 0, 0], ["Mn", "2c", 0, 0.5, 0.25], ["Ir", "2d", 0, 0.5, 0.75], ["Si", "4e", 0, 0, 0.3779]], "relaxed_in": "r²SCAN", "starting_structure": "a calculated one from the Open Quantum Materials Database"}, "ground_state": {"method": "r²SCAN", "program": "our DFT code", "energy_above_hull_meV_per_atom": 0, "magnetic_order": "antiferromagnetic"}, "run_times": {"this_property": ["Our DFT code, r²SCAN single point with Bader charges (10 atoms, 540 k-points, spin-polarised): 63 s on 16 vCPUs (AMD EPYC)."]}}